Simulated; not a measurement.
{"formula": "TlPaOBr4", "space_group": "C2/m", "property": "Bader charges", "method": {"name": "r²SCAN+rVV10, with Bader's analysis of the density", "program": "our DFT code", "known_error": "In our tests on over 100 crystals, our DFT code's and VASP's mean charges of an element differed by 0.01 e in the median, and by about 0.3 e at most, in perchlorates, where our DFT code's match a calculation with all the electrons."}, "notes": ["A Bader charge is not an oxidation state: in a salt it's usually smaller, and in an alloy it also counts how the atoms share the space.", "Our own script averages the atoms' charges, and gives any maximum of the density on a bond between two like atoms of a non-metal or metalloid to those atoms.", "The values leave out spin–orbit coupling.", "The remaining notes are on the crystal's structure and ground state.", "Few compounds of Pa have been made, so a missing competing phase is likelier than usual.", "Where empty 5f levels set the gap, that in r²SCAN+rVV10 can be far narrower than a hybrid functional's, and we haven't tested it against measurement.", "With spin–orbit coupling a gap in r²SCAN+rVV10 is usually too narrow, so it needn't be nearer the real one than the gap without."], "values": {"mean_charges_e": {"Tl": 0.71, "Pa": 2.7, "O": -1.14, "Br": -0.57}, "mean_basin_volumes_Å3": {"Tl": 30.7, "Pa": 17.9, "O": 16.3, "Br": 36.7}}, "structure": {"cell": {"a": 13.398, "b": 4.147, "c": 7.993, "beta": 107.53}, "sites": [["Tl", "2a", 0, 0, 0], ["Pa", "2d", 0, 0.5, 0.5], ["O", "2c", 0, 0, 0.5], ["Br", "4i", 0.3512, 0, 0.174], ["Br", "4i", 0.3531, 0, 0.6787]], "relaxed_in": "r²SCAN+rVV10", "starting_structure": "a calculated one, made by putting other elements into a structure from the Materials Project or the Crystallography Open Database and relaxing it with the learned potential PET-OMat"}, "ground_state": {"method": "r²SCAN+rVV10", "program": "our DFT code", "energy_above_hull_meV_per_atom": 0, "magnetic_order": "none"}, "repeats": [{"of": "Bader's analysis", "report": ["The program critic2 divided VASP's r²SCAN+rVV10 density of our DFT code's structure among the atoms by Bader's method.", "Bader charges, in e, as each element's mean: Tl +0.71, Pa +2.69, O −1.14 and Br −0.56."]}], "run_times": {"this_property": ["Our DFT code, r²SCAN+rVV10 single point with Bader charges (7 atoms, 200 k-points): 59 s on 4 vCPUs (Intel Xeon)."]}}